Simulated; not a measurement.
{"material": "amorphous SiO₂/largely crystalline HfO₂ with an oxide layer of P", "family": "dipole layers between amorphous silica and largely crystalline hafnia", "design": {"dopant": "P", "codopant": null, "share": 50}, "added_cations_1e14_per_cm2": {"P": 7.26}, "method": "Learned potentials made this structure. NEP89 quenched the two films, and PET-MAD relaxed them, and then, with every mass set to 25 u, melted the middle of the stack at 5000 K, held it at 3200 K for 4.5 ps, cooled it to 1400 K in 9 ps and then to 100 K, and relaxed it. r²SCAN at 500 eV (PAW, Γ point, dipole correction) then relaxed it for up to 12 steps, towards 0.12 eV/Å. Atoms tagged 0 stayed where the potentials put them, and those tagged 2 moved as one body. The undoped stacks' and crystalline oxides' values were calculated beforehand in the DFT code, with the same PAW files. A threshold shift is the vacuum step of a blank, which is the same stack with a layer of HfO₂, less this stack's. In trials with P alone, no chain of bonds joined the silica to the hafnia in 3 of 16 cells. The shift of such a cell is that of two separate faces with the oxide between them, and not of a bonded gate stack.", "check_against_measurements": "This method missed its check: for six elements, differences between mean shifts were 0.32 V off, where 0.25 was allowed and predicting no change gives 0.44. That supports a large change's direction, and not its size. The other quantities are unchecked. No measured shift was compared for P.", "limits": "There is no silicon channel, gate metal or fixed charge, and the layer was put at the interface by hand. The potentials have no explicit long-range electrostatics. PET-MAD's energies favour large dipoles more than r²SCAN's do, so it probably exaggerates differences between layers. The slab's free faces can set its gap. The melt's height is fixed by an assumed volume for each oxide, which the added thickness mostly repeats.", "note": "This is one small glass. Its step scatters from glass to glass by 0.6 to 1.2 V, depending on the layer, so only the mean of many is a prediction. A state's shares are as the DFT code divides it among the atoms, and another division would give other shares.", "zero_of_the_shifts": "The blank only adds HfO₂ to HfO₂, which should shift nothing, yet its vacuum step lies 0.26 ± 0.05 V from that of the stack with no layer, for an unknown cause. So the zero of these shifts is unsure by about that much, and those from the blank were mostly more negative than the measured ones.", "threshold_shift_of_all_cells_V": {"mean": -0.386, "standard_error": 0.126, "cells": 123, "mean_from_the_stack_with_no_layer": -0.117}, "r2SCAN": {"vacuum_step_hafnia_less_silica_eV": -0.736, "slab_gap_eV": 4.254, "highest_filled_state_shares": {"O": 0.95, "Si": 0.0, "Hf": 0.04, "P": 0.01}, "lowest_empty_state_shares": {"O": 0.41, "Si": 0.0, "Hf": 0.59, "P": 0.0}, "threshold_shift_V": -0.889, "largest_force_left_eV_per_angstrom": 0.104, "dopants": {"P": {"effective_coordination_number": 3.87, "oxygen_bond_angstrom": 1.532, "share_of_its_oxygens_on_Si": 0.14, "share_of_its_oxygens_on_Hf": 0.61}}, "Si_O_Si_bridges": 45, "oxygens_on_one_Si": 6, "O_O_bonds": 0}, "structure_from_the_learned_potentials": {"cell_angstrom": [10.5, 10.5, 30.0], "elements": "O Si O O O O O O O O O O O Si Si Si O O Si Si O O O O Si Si O Si Si O Si O Si O O O O Si O Si Si O O O Si O O O O O Si O O O O O O O Si O Si O Si O O Si Si Si Si O O O O Hf O O O Hf O O O Hf O O Hf O O Hf Hf O O Hf O O O O Hf O O O O Hf Hf O Hf O Hf Hf O Hf O O O Hf O O Hf O O Hf O O O Hf Hf O Hf O O O O Hf Hf O O Hf O O O O O Hf O O O P P O O P P O O O O O O O P O O O O P P O O O O O O P", "tags": "1001100011101111001100100000111001101100011111010110100111100001110011001211212221112211222111111221212222212112122211212211211122122112211122211111111111111111111111111111", "positions_angstrom": [[7.485, 9.124, 11.503], [8.002, 7.991, 5.89], [7.133, 3.147, 7.261], [8.028, 6.503, 9.328], [1.218, 6.494, 10.498], [8.863, 3.274, 5.353], [6.727, 7.056, 5.504], [1.797, 2.548, 8.34], [9.766, 7.729, 11.923], [3.448, 5.277, 10.758], [3.349, 7.878, 9.804], [3.029, 1.208, 6.426], [9.762, 10.334, 11.918], [6.174, 10.059, 11.73], [9.456, 3.724, 11.394], [2.276, 7.086, 14.112], [7.755, 9.486, 5.228], [6.931, 1.698, 5.004], [4.926, 4.784, 11.209], [4.999, 6.084, 13.948], [6.109, 5.636, 7.636], [7.339, 0.576, 7.365], [10.176, 3.607, 9.937], [2.779, 5.827, 8.242], [5.842, 5.8, 6.049], [6.678, 1.872, 8.132], [9.803, 2.257, 7.809], [6.895, 0.259, 5.806], [4.565, 8.858, 9.305], [1.137, 6.516, 13.188], [0.269, 6.477, 11.822], [10.271, 7.116, 8.021], [10.006, 3.238, 6.491], [1.316, 0.864, 13.081], [5.25, 3.208, 11.004], [5.298, 10.439, 5.808], [5.925, 5.592, 10.267], [6.695, 2.481, 11.065], [10.113, 4.796, 6.936], [2.876, 5.554, 6.642], [8.895, 7.682, 8.68], [7.184, 1.969, 9.617], [7.85, 3.533, 11.5], [5.096, 9.82, 10.524], [9.073, 9.024, 11.271], [10.055, 2.513, 12.307], [8.03, 8.326, 7.475], [5.336, 5.091, 12.743], [1.516, 6.285, 6.057], [6.112, 7.073, 14.461], [0.207, 1.119, 11.842], [4.183, 9.732, 7.974], [6.599, 1.12, 11.911], [0.881, 2.665, 5.841], [4.234, 6.1, 5.918], [9.304, 8.88, 9.68], [3.706, 6.937, 13.425], [5.619, 9.662, 13.176], [2.695, 6.374, 9.789], [3.01, 3.944, 6.449], [10.464, 6.344, 6.598], [6.355, 4.455, 5.234], [4.367, 0.51, 7.012], [9.862, 5.158, 11.957], [0.633, 1.253, 10.263], [6.435, 6.404, 9.011], [2.219, 2.569, 6.76], [7.271, 3.165, 5.648], [0.35, 2.389, 9.087], [5.784, 7.872, 8.931], [9.401, 7.14, 5.591], [5.075, 1.674, 7.914], [8.107, 4.334, 17.769], [9.171, 10.078, 24.568], [5.816, 7.41, 19.321], [7.26, 4.77, 20.537], [5.671, 8.615, 23.174], [9.065, 5.86, 20.875], [2.171, 0.838, 22.988], [2.172, 3.363, 23.176], [7.422, 0.872, 24.944], [6.226, 9.01, 14.878], [6.24, 0.213, 16.106], [7.557, 9.861, 20.854], [7.42, 7.496, 23.464], [3.92, 6.122, 24.935], [4.512, 5.165, 15.238], [1.119, 2.898, 19.728], [2.172, 10.08, 24.569], [3.922, 8.93, 24.995], [9.169, 0.832, 22.985], [5.931, 0.606, 20.845], [4.302, 10.087, 20.887], [8.261, 8.659, 14.904], [5.64, 2.433, 19.704], [7.491, 7.226, 21.306], [7.75, 3.226, 19.342], [3.922, 0.872, 24.939], [2.172, 8.613, 23.177], [3.2, 2.92, 19.05], [5.672, 6.089, 22.983], [2.042, 6.472, 20.563], [3.921, 2.247, 23.468], [9.171, 3.358, 23.179], [5.672, 4.832, 24.564], [7.418, 3.682, 24.994], [3.92, 7.499, 23.466], [9.643, 5.468, 17.677], [7.42, 8.93, 24.991], [2.269, 10.208, 21.037], [2.05, 8.543, 19.844], [0.423, 3.679, 24.994], [7.646, 1.96, 21.218], [5.672, 10.081, 24.568], [9.173, 8.609, 23.176], [0.419, 6.12, 24.944], [9.416, 0.497, 21.018], [3.862, 7.058, 21.347], [9.175, 6.082, 22.983], [0.9, 8.563, 18.229], [2.166, 6.087, 22.985], [3.922, 3.682, 24.994], [0.818, 3.006, 17.64], [7.452, 8.386, 19.343], [0.421, 7.493, 23.469], [0.33, 9.814, 21.542], [5.649, 6.174, 20.834], [8.847, 6.866, 19.096], [0.422, 8.929, 24.996], [7.421, 6.123, 24.935], [3.192, 2.462, 13.742], [2.171, 4.831, 24.567], [7.42, 2.245, 23.47], [0.283, 6.951, 21.329], [2.343, 9.074, 16.929], [0.422, 2.244, 23.468], [5.671, 3.364, 23.174], [0.924, 6.579, 18.507], [4.54, 4.558, 20.388], [8.485, 0.374, 17.024], [5.674, 0.838, 22.987], [9.172, 4.83, 24.568], [0.419, 0.87, 24.94], [0.462, 0.279, 17.367], [4.258, 9.03, 15.474], [2.82, 9.419, 15.552], [6.908, 0.685, 17.366], [9.727, 4.277, 19.69], [6.539, 10.385, 18.641], [8.654, 7.941, 16.207], [9.66, 0.405, 18.043], [3.74, 5.75, 17.626], [2.636, 3.948, 16.167], [3.925, 2.258, 21.352], [2.349, 6.351, 15.575], [7.536, 8.361, 17.203], [10.056, 8.336, 16.666], [9.558, 9.662, 19.023], [1.136, 3.503, 16.259], [1.69, 0.934, 19.718], [6.901, 2.148, 17.635], [1.987, 8.67, 14.461], [2.596, 0.439, 15.203], [3.376, 5.373, 16.273], [4.268, 3.088, 20.09], [8.687, 6.417, 16.135], [1.776, 4.561, 20.513], [9.374, 1.591, 19.029], [0.151, 2.167, 21.37], [0.192, 4.629, 15.955], [1.044, 2.348, 15.16], [2.121, 1.599, 14.203]]}, "structure_after_r2SCAN": {"cell_angstrom": [10.5, 10.5, 30.0], "elements": "O Si O O O O O O O O O O O Si Si Si O O Si Si O O O O Si Si O Si Si O Si O Si O O O O Si O Si Si O O O Si O O O O O Si O O O O O O O Si O Si O Si O O Si Si Si Si O O O O Hf O O O Hf O O O Hf O O Hf O O Hf Hf O O Hf O O O O Hf O O O O Hf Hf O Hf O Hf Hf O Hf O O O Hf O O Hf O O Hf O O O Hf Hf O Hf O O O O Hf Hf O O Hf O O O O O Hf O O O P P O O P P O O O O O O O P O O O O P P O O O O O O P", "tags": "1001100011101111001100100000111001101100011111010110100111100001110011001211212221112211222111111221212222212112122211212211211122122112211122211111111111111111111111111111", "positions_angstrom": [[7.407, 9.13, 11.424], [8.002, 7.991, 5.89], [7.133, 3.147, 7.261], [8.01, 6.515, 9.331], [1.167, 6.501, 10.47], [8.863, 3.274, 5.353], [6.727, 7.056, 5.504], [1.797, 2.548, 8.34], [9.731, 7.785, 11.894], [3.398, 5.267, 10.731], [3.307, 7.878, 9.789], [3.029, 1.208, 6.426], [9.626, 10.404, 11.87], [6.088, 10.037, 11.706], [9.396, 3.729, 11.358], [2.135, 7.056, 14.051], [7.755, 9.486, 5.228], [6.931, 1.698, 5.004], [4.869, 4.758, 11.182], [4.836, 5.979, 13.944], [6.109, 5.636, 7.636], [7.339, 0.576, 7.365], [10.147, 3.605, 9.914], [2.779, 5.827, 8.242], [5.842, 5.8, 6.049], [6.678, 1.872, 8.132], [9.803, 2.257, 7.809], [6.895, 0.259, 5.806], [4.531, 8.848, 9.295], [1.013, 6.446, 13.14], [0.172, 6.489, 11.767], [10.271, 7.116, 8.021], [10.006, 3.238, 6.491], [1.272, 0.816, 12.978], [5.205, 3.194, 10.912], [5.298, 10.439, 5.808], [5.889, 5.607, 10.289], [6.634, 2.444, 11.054], [10.113, 4.796, 6.936], [2.876, 5.554, 6.642], [8.895, 7.682, 8.68], [7.166, 1.915, 9.623], [7.799, 3.482, 11.485], [5.026, 9.84, 10.485], [9.0, 9.057, 11.242], [10.05, 2.551, 12.278], [8.03, 8.326, 7.475], [5.202, 4.985, 12.745], [1.516, 6.285, 6.057], [5.956, 6.953, 14.455], [0.138, 1.133, 11.801], [4.183, 9.732, 7.974], [6.486, 1.102, 11.922], [0.881, 2.665, 5.841], [4.234, 6.1, 5.918], [9.287, 8.898, 9.659], [3.567, 6.846, 13.388], [5.484, 9.543, 13.094], [2.65, 6.377, 9.783], [3.01, 3.944, 6.449], [10.464, 6.344, 6.598], [6.355, 4.455, 5.234], [4.367, 0.51, 7.012], [9.713, 5.208, 11.845], [0.592, 1.246, 10.233], [6.415, 6.403, 9.024], [2.219, 2.569, 6.76], [7.271, 3.165, 5.648], [0.343, 2.392, 9.079], [5.753, 7.864, 8.93], [9.401, 7.14, 5.591], [5.075, 1.674, 7.914], [7.792, 4.38, 17.472], [8.892, 10.066, 24.239], [5.58, 7.379, 18.953], [6.968, 4.782, 20.217], [5.392, 8.603, 22.845], [8.791, 5.873, 20.552], [1.892, 0.826, 22.659], [1.893, 3.351, 22.847], [7.143, 0.86, 24.614], [6.058, 8.898, 14.82], [5.987, 0.253, 15.79], [7.263, 9.845, 20.522], [7.141, 7.484, 23.135], [3.64, 6.11, 24.606], [4.305, 5.117, 15.254], [0.82, 2.875, 19.436], [1.893, 10.068, 24.24], [3.643, 8.918, 24.666], [8.89, 0.82, 22.656], [5.631, 0.595, 20.518], [4.029, 10.046, 20.578], [8.099, 8.606, 14.538], [5.336, 2.426, 19.363], [7.218, 7.231, 20.964], [7.452, 3.235, 19.039], [3.642, 0.86, 24.61], [1.892, 8.601, 22.848], [2.904, 2.922, 18.727], [5.393, 6.077, 22.654], [1.792, 6.422, 20.274], [3.642, 2.235, 23.14], [8.892, 3.346, 22.85], [5.392, 4.82, 24.236], [7.139, 3.67, 24.665], [3.641, 7.486, 23.137], [9.426, 5.344, 17.377], [7.141, 8.918, 24.662], [1.989, 10.194, 20.738], [1.763, 8.501, 19.591], [0.144, 3.667, 24.665], [7.354, 1.95, 20.888], [5.393, 10.069, 24.239], [8.894, 8.597, 22.847], [0.14, 6.108, 24.615], [9.116, 0.472, 20.695], [3.605, 7.043, 21.019], [8.896, 6.07, 22.654], [0.598, 8.494, 17.999], [1.886, 6.074, 22.656], [3.643, 3.67, 24.665], [0.364, 3.244, 17.378], [7.197, 8.365, 19.003], [0.142, 7.481, 23.14], [0.039, 9.801, 21.216], [5.376, 6.167, 20.499], [8.618, 6.866, 18.755], [0.143, 8.917, 24.667], [7.142, 6.111, 24.606], [3.081, 2.481, 13.67], [1.892, 4.818, 24.238], [7.141, 2.233, 23.14], [0.012, 6.922, 20.996], [2.093, 9.11, 16.803], [0.143, 2.232, 23.139], [5.392, 3.352, 22.845], [0.657, 6.528, 18.193], [4.248, 4.531, 20.122], [8.228, 0.384, 16.711], [5.395, 0.826, 22.658], [8.892, 4.818, 24.239], [0.14, 0.858, 24.611], [0.208, 0.407, 17.046], [4.079, 8.919, 15.433], [2.664, 9.388, 15.454], [6.663, 0.709, 17.05], [9.419, 4.254, 19.411], [6.287, 10.379, 18.301], [8.513, 7.937, 15.856], [9.412, 0.435, 17.721], [3.437, 5.679, 17.618], [2.366, 3.948, 16.044], [3.635, 2.22, 21.019], [2.164, 6.368, 15.536], [7.317, 8.347, 16.8], [9.86, 8.447, 16.334], [9.3, 9.674, 18.684], [0.861, 3.54, 15.971], [1.432, 0.923, 19.416], [6.654, 2.168, 17.324], [1.855, 8.655, 14.331], [2.547, 0.414, 15.076], [3.134, 5.345, 16.238], [3.971, 3.076, 19.772], [8.617, 6.424, 15.834], [1.477, 4.517, 20.236], [9.091, 1.596, 18.726], [-0.14, 2.144, 21.052], [-0.052, 4.61, 15.476], [0.904, 2.27, 15.027], [2.042, 1.571, 14.104]]}, "run_times": ["melt and quench of 2 cells with the learned potential PET-MAD, 64 runs (172 atoms): 2,562 to 6,478 s each on 4 vCPUs (AMD EPYC, Intel Xeon).", "r²SCAN relaxation, 127 runs (172 atoms): 106 to 929 s each on 16 vCPUs (AMD EPYC, Intel Xeon).", "HSE06 single point, 4 runs (172 atoms): 365 to 768 s each on 16 vCPUs (AMD EPYC, Intel Xeon)."]}